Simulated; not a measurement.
{"conductor": "MoSi2 (C11b)", "boundary": "(221)[1-10] symmetric tilt boundary", "disorientation_deg": 16, "series": ["The resistance of grain boundaries in MoSi2 (C11b): symmetric tilt about [1-10]", "The resistance of grain boundaries in MoSi2 (C11b): twins by 180° about the boundary's normal", "The resistance of the (221)[1-10] symmetric tilt boundary in C11b conductors"], "method": "Landauer transmission at zero bias between two semi-infinite perfect crystals, from plane-wave PAW DFT in our DFT code, in r²SCAN, PBEsol and LAK (the meta-GGA of Lebeda, Aschebrock and Kümmel), all on one structure. The junction's potential comes from a slab of 369 atoms, with about 25 Å or more of each crystal, k-points that span 57 Å or more, Fermi–Dirac occupations at 300 K and no search for lower electronic states. Each crystal's potential comes from a bulk run of its own. The plane waves fade out smoothly around 450 eV in r²SCAN, 300 eV in PBEsol and 570 eV in LAK. The conductance per area, G, is averaged over the electrons' energies at 300 K, with the atoms at rest, and is summed over 1,009 inequivalent k-points in r²SCAN, which the program refined. With G₁ and G₂ the perfect crystals' ballistic conductances, the specific resistance is 1/G − (1/G₁ + 1/G₂)/2, a formula that takes the arriving electrons' directions to be randomised. 1 fΩ m² is 10⁻¹⁵ Ω m². In r²SCAN, PBEsol and LAK we left out the program's second self-consistent run, at 300 K and on refined k-points.", "structure_found_by": "The clean boundary is flat, ordered and at 0 K. 888 trials on interatomic potentials, ranked by the learned potential PET-MAD, proposed its forms, at the crystal's own composition. r²SCAN relaxed the best in a periodic bicrystal, whose boundaries are about 13 Å apart, and this is the lowest that ended soundly, or the simplest that ties with it. It was then set between two perfect crystals at r²SCAN's lattice, which were held at the offset of that bicrystal's grains, and r²SCAN relaxed the 19 Å between them again, in a slab with about 7 Å or more of each.", "tests": "On 15 ordered grain boundaries in 11 conductors, 25 Å of each crystal in the slab changed the resistance by at most 0.5%. Relaxing a region about 10 Å thicker around each of those boundaries changed its resistance by at most 2%. As a second code, SIESTA with TBtrans repeated 200 of our smaller ordered boundaries in PBEsol, on the same structures and by the same formula. Of those, 95 had a guest, and 183 were drawn at random. It gave no result on 2 more. Our DFT code's whole resistance differed from SIESTA's by a median 1.3%, and by at most 20%.", "lab_check": "We found no usable measurement of the resistance of a boundary or fault in such a compound. On elemental metals' clean boundaries this method missed its lab check, as in earlier studies, since real polycrystals resisted up to several times as much.", "doubts": ["Some of these results are doubtful; see the notes after them."], "results": {"r²SCAN": {"specific_resistance_fOhm_m2": 25.5, "conductance_per_fOhm_m2": 0.02938, "perfect_crystal's_ballistic_conductance_per_fOhm_m2": 0.117, "percent_of_channels_reflected": 74.8, "program's_estimate_of_the_k_sum's_error_in_the_conductance_percent": 0.9}, "PBEsol": {"specific_resistance_fOhm_m2": 23.9, "conductance_per_fOhm_m2": 0.03145, "perfect_crystal's_ballistic_conductance_per_fOhm_m2": 0.126, "percent_of_channels_reflected": 75.1, "program's_estimate_of_the_k_sum's_error_in_the_conductance_percent": 1.0}, "LAK": {"specific_resistance_fOhm_m2": 27.4, "conductance_per_fOhm_m2": 0.02716, "perfect_crystal's_ballistic_conductance_per_fOhm_m2": 0.106, "percent_of_channels_reflected": 74.4, "program's_estimate_of_the_k_sum's_error_in_the_conductance_percent": 1.0}}, "range_across_methods_as_percent_of_their_mean": 13.8, "resistivity_that_one_such_boundary_across_a_line_every_10_nm_would_add_uOhm_cm": {"r²SCAN": 255, "PBEsol": 239, "LAK": 274}, "copper_calculated_likewise": {"boundary": "Σ5 (210)[001] symmetric tilt boundary", "specific_resistance_fOhm_m2": {"r²SCAN": 0.142, "PBEsol": 0.14, "LAK": 0.146}, "this_boundary's_over_that": {"r²SCAN": 180, "PBEsol": 170, "LAK": 190}}, "the_boundary": {"about": "In r²SCAN, for the clean boundary in the periodic bicrystal. A bond joins unlike atoms within 3.28 Å. An atom is disturbed if its neighbours lie, as a root mean square, over a tenth of the shortest bond from their places in either grain.", "lattice_constants_A": [3.202, 3.202, 7.818], "energy_J_m2": 1.814, "excess_volume_A3_per_A2": 0.19, "repeat's_area_A2": 71.5, "the_boundary's_plane_is": "no mirror or glide plane", "disturbed_atoms_per_nm2": 37.7, "net_bonds_missing_per_nm2": 8.4, "shortest_distances_A": {"bicrystal": {"Mo–Mo": 2.96, "Mo–Si": 2.39, "Si–Si": 2.36}, "bulk": {"Mo–Mo": 3.2, "Mo–Si": 2.6, "Si–Si": 2.58}}}, "its_electrons": {"method": "r²SCAN", "percent_reflected_at_0.15_eV_below_the_Fermi_level_at_it_and_0.15_eV_above": [69, 76, 79], "least_and_most_Bader_charge_e": {"between_the_crystals": {"Mo": [0.05, 0.27], "Si": [-0.14, -0.01]}, "in_the_lower_crystal": {"Mo": 0.15, "Si": -0.08}}}, "structure": {"repeat_in_the_plane_A": [[4.528, 0.0, 0.0], [-2.264, 15.7993, 0.0]], "lower_crystal": {"fills_the_heights_below_A": 3.556, "vectors_A": [[-4.528, 0.0, 0.0], [-2.264, -15.7993, 0.0], [-2.264, -3.8687, 0.5602]], "atoms_A": [["Mo", 0.552, 18.693, 5.889], ["Si", 0.552, 16.099, 6.265], ["Si", 0.552, 13.55, 6.634]]}, "atoms_between_A": [["Mo", 0.552, 2.57, 3.641], ["Si", 2.817, 1.292, 3.827], ["Si", -1.711, 15.773, 4.022], ["Mo", 0.553, 14.497, 4.204], ["Si", -1.711, 13.218, 4.394], ["Si", 0.552, 11.906, 4.592], ["Mo", 2.816, 10.629, 4.763], ["Si", 0.551, 9.358, 4.96], ["Si", 2.813, 8.041, 5.148], ["Mo", 0.549, 6.762, 5.326], ["Si", 2.813, 5.486, 5.511], ["Si", 0.551, 4.17, 5.706], ["Mo", 2.815, 2.895, 5.876], ["Si", 0.553, 1.619, 6.066], ["Si", 2.819, 0.297, 6.249], ["Mo", -1.708, 14.815, 6.443], ["Si", 0.555, 13.532, 6.645], ["Si", -1.712, 12.228, 6.838], ["Mo", 0.552, 10.951, 7.009], ["Si", 2.814, 9.694, 7.219], ["Si", 0.545, 8.362, 7.376], ["Mo", 2.808, 7.081, 7.562], ["Si", 0.544, 5.808, 7.756], ["Si", 2.813, 4.488, 7.949], ["Mo", 0.549, 3.223, 8.115], ["Si", 2.816, 1.955, 8.305], ["Si", 0.557, 0.628, 8.476], ["Mo", 0.558, 15.137, 8.654], ["Si", -1.7, 13.838, 8.903], ["Si", 0.558, 12.537, 9.153], ["Mo", 2.813, 11.257, 9.244], ["Si", 0.546, 10.038, 9.457], ["Si", 2.804, 8.716, 9.581], ["Mo", 0.532, 7.403, 9.804], ["Si", 2.783, 6.085, 9.982], ["Si", 0.545, 4.759, 10.206], ["Mo", 2.812, 3.542, 10.392], ["Si", 0.553, 2.267, 10.585], ["Si", 2.827, 0.977, 10.625], ["Mo", -1.699, 15.51, 10.795], ["Si", 0.618, 14.142, 11.023], ["Mo", 0.552, 11.64, 11.678], ["Si", 2.834, 10.382, 11.731], ["Si", 0.502, 9.051, 11.761], ["Mo", 2.794, 7.705, 11.878], ["Si", -1.603, 13.194, 11.958], ["Si", 0.36, 6.327, 12.083], ["Si", 2.77, 5.084, 12.761], ["Mo", 0.554, 3.804, 12.799], ["Si", 2.774, 2.432, 12.833], ["Mo", 0.505, 15.724, 12.857], ["Si", 0.57, 1.113, 12.861], ["Si", -0.521, 8.367, 13.887], ["Si", 1.628, 7.111, 13.911], ["Mo", 1.682, 9.66, 13.966], ["Si", -0.56, 10.958, 14.026], ["Si", 1.729, 12.25, 14.088], ["Mo", -0.563, 13.459, 14.463], ["Si", 1.781, 14.755, 14.7], ["Si", 1.626, 0.291, 14.946], ["Mo", 3.956, 1.676, 15.052], ["Si", 1.701, 2.949, 15.145], ["Si", -0.575, 4.248, 15.236], ["Mo", 1.746, 5.463, 15.648], ["Si", -0.521, 6.724, 15.803], ["Si", 1.719, 8.107, 16.102], ["Mo", -0.551, 9.353, 16.191], ["Si", 1.708, 10.655, 16.33], ["Si", -0.554, 11.938, 16.494], ["Mo", 1.711, 13.216, 16.717], ["Si", -0.546, 14.47, 16.882], ["Si", 3.978, 0.024, 17.073], ["Mo", 1.712, 1.294, 17.265], ["Si", 3.979, 2.594, 17.424], ["Si", 1.714, 3.872, 17.656], ["Mo", -0.55, 5.167, 17.849], ["Si", 1.71, 6.423, 18.039], ["Si", -0.548, 7.76, 18.225], ["Mo", 1.714, 9.045, 18.431], ["Si", -0.551, 10.317, 18.599], ["Si", 1.714, 11.628, 18.78], ["Mo", -0.55, 12.9, 18.96], ["Si", 1.713, 14.178, 19.118], ["Si", -0.551, 15.501, 19.314], ["Mo", 3.977, 0.974, 19.512], ["Si", 1.714, 2.244, 19.7], ["Si", 3.977, 3.563, 19.889], ["Mo", 1.714, 4.834, 20.085], ["Si", -0.551, 6.11, 20.258], ["Si", 1.714, 7.434, 20.465], ["Mo", -0.551, 8.71, 20.648], ["Si", 1.713, 9.99, 20.837], ["Si", -0.552, 11.308, 21.014], ["Mo", 1.712, 12.584, 21.203], ["Si", -0.552, 13.858, 21.376], ["Si", 1.712, 15.175, 21.564], ["Mo", 1.712, 0.648, 21.759], ["Si", 3.976, 1.924, 21.936], ["Si", 1.713, 3.241, 22.136], ["Mo", -0.552, 4.516, 22.324], ["Si", 1.712, 5.792, 22.504]], "upper_crystal": {"fills_the_heights_above_A": 22.6, "vectors_A": [[4.528, 0.0, 0.0], [2.264, 15.7993, 0.0], [2.264, 3.8687, 0.5602]], "atoms_A": [["Mo", 1.712, -2.894, 18.959], ["Si", 1.712, -0.299, 19.334], ["Si", 1.712, 2.249, 19.703]]}}, "notes_on_the_results": {"doubts": ["In r²SCAN, PBEsol and LAK: a crystal has few channels. "]}, "run_times": ["r²SCAN relaxation between two leads, in our DFT code (175 atoms): 271 s on 32 vCPUs (AMD EPYC).", "r²SCAN transmission in our DFT code, in which at least one calculation stopped for want of memory: 165 s on 32 vCPUs (AMD EPYC).", "r²SCAN transmission in our DFT code (369 atoms): 1,119 s on one H100.", "PBEsol transmission in our DFT code, in which at least one calculation stopped for want of memory (369 atoms): 1,696 s on 32 vCPUs (Intel Xeon).", "PBEsol transmission in our DFT code (369 atoms): 1,129 s on one H100.", "LAK transmission in our DFT code, in which at least one calculation stopped for want of memory: 416 s on 32 vCPUs (Intel Xeon).", "LAK transmission in our DFT code (369 atoms): 1,293 s on one H100."]}